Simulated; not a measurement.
{"formula": "LaNi5", "space_group": "P6/mmm", "property": "the thermal expansion, the Grüneisen parameter, and the volume and bulk modulus when warm", "method": {"name": "quasi-harmonic phonons, starting from the crystal as relaxed in r²SCAN", "program": "The DFT code; the learned potential PET-OMat", "settings": {"functional": "PBEsol", "axes": false}, "run_in": "PBEsol", "in_general": "Phonons at a few wavevectors are calculated with the crystal pulled and pushed, after relaxing it in the chosen functional. Grüneisen's relation gives the expansion, at the volume of 0 K. Further anharmonicity and magnetic disorder are left out. For 50 simple crystals at 300 K, PBEsol and r²SCAN were typically 5–10% off measurement, and one time in ten a quarter off (Adachi, 2009; Corruccini and Gniewek, 1961; others). The DFT code gives the forces and stresses. Our own scripts take the compliance and the phonons by finite differences, and sum over the modes. Learned potentials, on structures that they relaxed, usually guide the choice of wavevectors and swelling."}, "structure": {"cell": {"a": 4.96, "c": 3.938}, "sites": [["La", "1a", 0, 0, 0], ["Ni", "2c", "1/3", "2/3", 0], ["Ni", "3g", 0.5, 0, 0.5]], "relaxed_in": "r²SCAN", "starting_structure": "a measured one from the Crystallography Open Database"}, "values": {"mean_linear_thermal_expansion_at_300_K_by_PBEsol_in_10⁻⁶/K": null, "mean_linear_thermal_expansion_from_300_to_1000_K_by_PBEsol_in_10⁻⁶/K": null, "mean_Grüneisen_parameter_at_300_K_by_PBEsol": null, "thermal_pressure_coefficient_at_300_K_by_PBEsol_in_MPa/K": null, "Reuss_bulk_modulus_at_300_K_by_PBEsol_in_GPa": null, "heat_capacity_at_constant_pressure_at_300_K_by_PBEsol_in_J/(K·mol_of_atoms)": null, "volume_at_300_K_with_vibrations_by_PBEsol_in_Å³_per_atom": null, "mean_linear_thermal_expansion_at_300_K_in_the_full_quasi-harmonic_approximation_by_PBEsol_in_10⁻⁶/K": null, "share_of_the_positive_part_of_the_expansion_at_300_K_that_modes_with_a_negative_Grüneisen_parameter_cancel_by_PBEsol_in_%": null}, "notes_on_the_results": {"notes": ["Thermal expansion, quasi-harmonic to first order, in the DFT code with PBEsol, after relaxing the crystal again in that method, to 13.67 Å³ per atom. Its largest moment there is 0.33 μB, where r²SCAN gave 0.49. The expansion isn't settled, since in at least one of its runs a moment ended 0.3 μB from its value in the relaxed crystal, because either the moments are delicate or that run settled in another magnetic state."]}, "run_times": {"this_calculation": ["PBEsol single point, 7 runs (6 atoms, spin-polarised): from 11 s (150 k-points) to 25 s (1,300 k-points) on 4 vCPUs (AMD EPYC), summing to 2.0 min.", "PBEsol relaxation (6 atoms, 640 k-points, spin-polarised, 6 steps): 15 s on 4 vCPUs (AMD EPYC).", "The learned potential PET-OMat, relaxation, and quasi-harmonic phonons in supercells (6-atom unit cell): 26 s on 4 vCPUs (Intel Xeon).", "Together these used 11 vCPU-minutes."]}}